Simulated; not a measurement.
{"formula": "C5H9FN2O3", "space_group": "P2_12_12_1", "property": "spin–orbit splittings at the band edges", "method": {"name": "r²SCAN with spin–orbit coupling", "program": "dft", "known_error": "In our tests on 11 semiconductors with no atom heavier than tellurium, r²SCAN's split-off energies were typically 5% under the measured ones (in Carrier and Wei, arXiv:cond-mat/0403409), while its gaps are usually too narrow, and its spin splittings have had only one test against measurement (Sakano et al., arXiv:1205.3005)."}, "notes": ["The bands, and so the gap, were made self-consistent with spin–orbit coupling, with no atom moved.", "Coordinates of k are in the reciprocal axes of the conventional cell.", "The remaining notes are on the crystal's structure and ground state.", "In a crystal of molecules, the gap in r²SCAN+rVV10 was typically 35 to 45% narrower than by G₀W₀ in our tests."], "values": {"r²SCAN_gap_without_the_coupling_eV": 5.06, "r²SCAN_gap_with_the_coupling_eV": 5.06, "valence_top_at": "near k = (0, 0.29, 0)", "conduction_bottom_at": "Γ", "valence_spin_splitting_meV": 2, "conduction_spin_splitting_meV": 0, "conduction_spin_splitting_coefficient_α_eV_Å": "under 0.05"}, "structure": {"cell": {"a": 4.975, "b": 9.073, "c": 15.956}, "sites": [["C", "4a", 0.0632, 0.1067, 0.4108], ["C", "4a", 0.0873, 0.0451, 0.4985], ["C", "4a", 0.1456, 0.8302, 0.7378], ["C", "4a", 0.1473, 0.0497, 0.2564], ["C", "4a", 0.1634, 0.9954, 0.3473], ["H", "4a", 0.0543, 0.592, 0.2564], ["H", "4a", 0.0289, 0.8494, 0.2092], ["H", "4a", 0.0406, 0.8957, 0.3529], ["H", "4a", 0.1173, 0.4608, 0.9036], ["H", "4a", 0.1257, 0.1294, 0.7133], ["H", "4a", 0.13, 0.0347, 0.8631], ["H", "4a", 0.1758, 0.21, 0.4075], ["H", "4a", 0.189, 0.9523, 0.138], ["H", "4a", 0.1798, 0.4745, 0.4865], ["O", "4a", 0.051, 0.3585, 0.8077], ["O", "4a", 0.1831, 0.9712, 0.0283], ["O", "4a", 0.1907, 0.7076, 0.7733], ["N", "4a", 0.1348, 0.5099, 0.9612], ["N", "4a", 0.1893, 0.9212, 0.2007], ["F", "4a", 0.2072, 0.6401, 0.107]], "relaxed_in": "r²SCAN+rVV10", "starting_structure": "a measured one from the Crystallography Open Database"}, "ground_state": {"method": "r²SCAN+rVV10", "program": "dft", "energy_above_hull_meV_per_atom": 164, "magnetic_order": "none"}, "notes_on_the_results": {"notes": ["Without the coupling, neither edge is a threefold level that lies clear of the other bands, so no split-off energy is given.", "Spins at the valence edge: the band's two branches lie 1.8 meV apart. The edge lies 0.144 Å⁻¹ from the zone-boundary point k = (0, 0.5, 0), where time reversal makes them meet, and 31 meV higher than the band there. That is more than the splitting, so the edge has been moved by something else, and no linear coefficient describes it.", "Spins at the conduction edge: the band's two branches lie within 1 meV of each other. Near Γ they have no splitting that is linear in k, or one with a coefficient under 0.05 eV Å."]}, "run_times": {"this_property": ["r²SCAN single point, 2 runs (80 atoms): 15 s (16 k-points) and 44 s (60 k-points) on 16 vCPUs (Intel Xeon).", "r²SCAN single point with band energies, 2 runs (80 atoms, 16 k-points): 31 s (bands at 11 k-points) and 32 s (bands at 37 k-points) on 16 vCPUs.", "r²SCAN+SOC single point with band energies (80 atoms, 16 k-points, with a search for the band edges over many further k-points): 4.9 min on 16 vCPUs (Intel Xeon).", "Together these used 1.9 vCPU-hours."]}}